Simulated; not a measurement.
{"formula": "C10H13ClN3O3P", "space_group": "P-1", "property": "relaxed structure and formation energy", "method": {"name": "r²SCAN+rVV10", "program": "dft", "known_error": "On molecular and organic crystals with hydrogen in our tests, none with a Hubbard U, it put 14 formation energies 0.1 eV per atom below their measured enthalpies, and made volumes 5% too small, on average. Its competing phases and elements may have used any of our builds. Put on one zero, their energies agreed within 0.13 meV per atom in nine of ten, but about one magnetic run in fifty ended in another state."}, "notes": ["The hull is built from a list of measured and predicted phases of these elements, in the same method. Most of those were relaxed by a learned potential and then loosely by DFT, which in a few left the potential's cell as it was.", "The formation energy leaves out zero-point energy, which matters with so much hydrogen, and in our tests those of compounds rich in N–H bonds lay 0.06 to 0.19 eV per atom below their measured enthalpies.", "The cohesive energy is relative to free atoms, and not to free molecules.", "An organic compound can lie far above the hull and still keep, since its bonds change only over high barriers.", "The groups are judged by their atoms' distances, and leave out bonds to metals.", "A label such as C1 counts that element's sites, in the structure's order.", "The formation energy is relative to graphite, H₂ molecules, black P (measured enthalpies usually start from red P or else from white P, which lies higher), O₂ molecules, N₂ molecules and Cl₂ molecules.", "Our list of phases has no other structure of this formula, so none was compared.", "In a crystal of molecules, the gap in r²SCAN+rVV10 was typically 35 to 45% narrower than by G₀W₀ in our tests."], "structure": {"cell": {"a": 7.73, "b": 8.013, "c": 10.128, "alpha": 93.02, "beta": 98.45, "gamma": 95.45}, "sites": [["C", "2i", 0.0618, 0.2597, 0.5046], ["C", "2i", 0.1086, 0.8656, 0.1081], ["C", "2i", 0.152, 0.1751, 0.4015], ["C", "2i", 0.1667, 0.6499, 0.9706], ["C", "2i", 0.2403, 0.6595, 0.2054], ["C", "2i", 0.2425, 0.5705, 0.0803], ["C", "2i", 0.3235, 0.422, 0.1077], ["C", "2i", 0.367, 0.4266, 0.2448], ["C", "2i", 0.386, 0.1046, 0.8389], ["C", "2i", 0.4205, 0.0059, 0.7167], ["H", "2i", 0.0542, 0.9854, 0.1145], ["H", "2i", 0.0807, 0.7601, 0.524], ["H", "2i", 0.1011, 0.3949, 0.5134], ["H", "2i", 0.0957, 0.2109, 0.6026], ["H", "2i", 0.1144, 0.22, 0.3022], ["H", "2i", 0.1268, 0.0384, 0.3944], ["H", "2i", 0.2983, 0.959, 0.6513], ["H", "2i", 0.2921, 0.0325, 0.89], ["H", "2i", 0.3345, 0.6046, 0.4052], ["H", "2i", 0.3322, 0.2206, 0.8088], ["H", "2i", 0.3467, 0.3238, 0.0378], ["H", "2i", 0.5054, 0.0793, 0.6593], ["H", "2i", 0.5077, 0.1376, 0.9086], ["P", "2i", 0.4721, 0.2813, 0.3471], ["O", "2i", 0.3415, 0.2146, 0.4425], ["O", "2i", 0.361, 0.6503, 0.5683], ["O", "2i", 0.4896, 0.1383, 0.2389], ["N", "2i", 0.1008, 0.7944, 0.9832], ["N", "2i", 0.1753, 0.8058, 0.222], ["N", "2i", 0.3165, 0.5703, 0.3033], ["Cl", "2i", 0.1589, 0.5599, 0.8104]], "relaxed_in": "r²SCAN+rVV10", "before_relaxation": {"source": "a measured one from the Crystallography Open Database", "space_group": "P-1", "cell": {"a": 7.9, "b": 8.251, "c": 10.291, "alpha": 93.74, "beta": 97.78, "gamma": 91.38}, "sites": [["C", "2i", 0.0596, 0.2515, 0.4996], ["C", "2i", 0.1045, 0.8602, 0.1085], ["C", "2i", 0.1612, 0.1858, 0.3989], ["C", "2i", 0.1694, 0.6458, 0.9774], ["C", "2i", 0.237, 0.659, 0.2071], ["C", "2i", 0.2425, 0.5692, 0.0862], ["C", "2i", 0.3256, 0.4223, 0.1149], ["C", "2i", 0.3662, 0.4286, 0.2492], ["C", "2i", 0.3846, 0.0966, 0.8355], ["C", "2i", 0.4175, 0, 0.7156], ["H", "2i", 0.0576, 0.9629, 0.1129], ["H", "2i", 0.061, 0.7721, 0.5297], ["H", "2i", 0.0794, 0.3666, 0.5148], ["H", "2i", 0.0924, 0.2004, 0.5802], ["H", "2i", 0.128, 0.2292, 0.3139], ["H", "2i", 0.1503, 0.0684, 0.3898], ["H", "2i", 0.309, 0.9643, 0.6656], ["H", "2i", 0.3128, 0.0316, 0.8826], ["H", "2i", 0.3212, 0.599, 0.3885], ["H", "2i", 0.3251, 0.1924, 0.8099], ["H", "2i", 0.348, 0.3369, 0.0565], ["H", "2i", 0.4824, 0.0663, 0.6627], ["H", "2i", 0.4925, 0.1274, 0.8898], ["P", "2i", 0.4691, 0.2835, 0.351], ["O", "2i", 0.3403, 0.2306, 0.444], ["O", "2i", 0.3707, 0.6582, 0.568], ["O", "2i", 0.4865, 0.1416, 0.246], ["N", "2i", 0.1002, 0.7887, 0.9861], ["N", "2i", 0.1684, 0.8044, 0.2218], ["N", "2i", 0.3121, 0.5717, 0.3049], ["Cl", "2i", 0.1665, 0.5528, 0.8206]]}}, "values": {"formation_energy_eV_per_atom": -0.335, "energy_above_hull_meV_per_atom": 268, "cohesive_energy_eV_per_atom": 4.7, "band_gap_eV": 3.39, "gap_is_direct": false, "least_direct_gap_eV": 3.4, "density_g_per_cm3": 1.56, "volume_Å3_per_atom": 9.94, "magnetic_order": "none", "covalent_groups_of_non_metals_per_formula_unit": {"C10H13ClN3O3P": 1}, "dimensions_of_bonding": 0, "is_polar": false, "nearest_neighbours_Å": {"H–N": 1.04, "C–H": 1.08, "C–N": 1.32, "C–C": 1.38, "C–O": 1.46, "P–O": 1.48, "C–Cl": 1.73}, "neighbours": {"C1 and C9": "3 H at 1.09 Å and 1 C at 1.50 to 1.51 Å", "C2": "1 H at 1.09 Å and 2 N at 1.32 and 1.35 Å (N–C–N 127°)", "C3 and C10": "2 H at 1.09 Å (108 to 109° apart), 1 O at 1.46 Å and 1 C at 1.50 to 1.51 Å (O–C–C 107 to 108°)", "C4": "1 N at 1.32 Å, 1 C at 1.39 Å (N–C–C 122°) and 1 Cl at 1.73 Å", "C5": "2 N at 1.33 and 1.35 Å and 1 C at 1.42 Å", "C6": "3 C (1 at 1.39 and 2 at 1.42 Å)", "C7": "1 H at 1.08 Å and 2 C at 1.38 and 1.42 Å (C–C–C 106°)", "C8": "1 C at 1.38 Å, 1 N at 1.38 Å (C–C–N 110°) and 1 P at 1.77 Å", "H1, H2, H3, H4, H5, H6, H7, H8, H10, H11, H12 and H13": "1 C at 1.08 to 1.09 Å", "H9": "1 N at 1.04 Å, facing 1 O at 1.65 Å (N–H···O 178°)", "P": "3 O (1 at 1.48 and 2 at 1.57 Å) and 1 C at 1.77 Å", "O1 and O3": "1 C at 1.46 Å and 1 P at 1.57 Å (C–O–P 118 to 124°)", "O2": "1 P at 1.48 Å", "N1 and N2": "2 C at 1.32 to 1.35 Å (113 to 118° apart)", "N3": "1 H at 1.04 Å and 2 C at 1.35 and 1.38 Å (C–N–C 108°)", "Cl": "1 C at 1.73 Å"}, "lowest_mixture_of_other_formulas": [{"formula": "(NH4)4P2O7", "space_group": "C2/c", "share_of_atoms": 0.401, "formation_energy_eV_per_atom": -1.087, "structure_is_from": "the Materials Project"}, {"formula": "C", "share_of_atoms": 0.306}, {"formula": "NH4Cl", "space_group": "P-43m", "share_of_atoms": 0.194, "formation_energy_eV_per_atom": -0.706, "structure_is_from": "the Materials Project"}, {"formula": "CH4", "space_group": "I-43m", "share_of_atoms": 0.081, "formation_energy_eV_per_atom": -0.258, "structure_is_from": "the Materials Project"}, {"formula": "PN2H", "space_group": "P2_12_12_1", "share_of_atoms": 0.018, "formation_energy_eV_per_atom": -0.521, "structure_is_from": "the Materials Project"}], "energy_above_that_mixture_meV_per_atom": 268}, "measured": ["Measured at 180 K: a = 7.900 Å, b = 8.251 Å, c = 10.291 Å, α = 93.74°, β = 97.78° and γ = 91.38° (Sabat et al., The Journal of organic chemistry, 2016; COD 4037316). The relaxed volume is 7.0% smaller. In the measured cell, the relaxed fractional coordinates put every atom but H within 0.14 Å of its measured place, and every H within 0.32 Å. A measured place of H is often rough, above all where it was found with X-rays, which hardly see H and put it too near the atom that it is bonded to."], "notes_on_the_results": {"notes": ["DFT reaches this structure both by itself and after a learned potential has taken the relaxation's first steps. No distortion of lower symmetry was looked for, except any that an order of spins or orbitals brings, so the crystal may be unstable against one.", "Its volume ends 7% smaller than in the measured structure from which it began. The calculation leaves out thermal and zero-point expansion.", "The strongest bonds, judged by their lengths, form separate C₁₀H₁₃PO₃N₃Cl groups, and the shortest contact between those is H–O at 1.65 Å. Between atoms other than H it is O–N at 2.69 Å.", "No moments survive from a start with parallel spins.", "The band gap is indirect, from the zone-boundary point k = (0.5, −0.5, 0) to the zone-boundary point k = (−0.5, 0.5, 0.5). The least direct gap lies at the zone-boundary point k = (0.5, −0.5, 0). Here k is in the reciprocal axes of the conventional cell."]}, "run_times": {"relaxation_and_ground_state": ["The learned potential PET-MAD, first guess at the structure, which DFT may not use (62 atoms): 44 s on 4 vCPUs (AMD EPYC).", "r²SCAN+rVV10 single point, 2 runs (62 atoms, 18 k-points, spin-polarised): 15 to 34 s each on 16 vCPUs (Intel Xeon).", "r²SCAN+rVV10 relaxation, 5 runs (62 atoms): from 14 s (18 k-points, 2 steps) to 88 s (18 k-points, 15 steps) on 16 vCPUs (Intel Xeon), summing to 3.0 min.", "r²SCAN+rVV10 single point with band energies, 2 runs (62 atoms, 18 k-points): 35 s (bands at 67 k-points) and 38 s (bands at 96 k-points) on 16 vCPUs (Intel Xeon).", "Together these used 84 vCPU-minutes."]}}